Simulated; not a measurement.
{"formula": "TmNi2Al3", "space_group": "P6/mmm", "property": "surface energy and work function", "of": {"face": "(1 0 -1 0)", "terminations": ["2 Al, with Ni at 1.07 Å beneath it as cut", "Ni, with Tm at 0.22 Å beneath it as cut"]}, "method": {"name": "r²SCAN on a slab", "program": "our DFT code", "known_error": "In our r²SCAN tests, work functions were 0.2 eV too low on average and up to 0.7 (37 faces of 16 crystals), and five elements' mean surface energies within 21% of measurement; compounds' are untested."}, "notes": ["The slab has no spin, so any moment that Ni would take up at the face is left out.", "The surface stress is rough: in our test on one face of a metal, it went from 0.8 to 1.9 N/m with the mesh and the thickness.", "The cut breaks 22.3 Tm–Al (3.13 to 3.27 Å), 11.1 Al–Al (2.70 Å), 11.1 Ni–Al (2.47 Å) and 11.1 Tm–Ni (3.10 Å) bonds per nm², for the two new faces together.", "The slab's two sides differ, so its energy and stress are their means, and any pair of numbers is in the order of the terminations.", "The slab is bare and stoichiometric. A learned potential (PET-OMat) chose its cut and starting positions, from which r²SCAN relaxed it, with its middle held. A reconstruction may have been missed, and no other thickness was tried.", "The remaining notes are on the crystal's structure and ground state.", "Tm is calculated as trivalent, with its 4f electrons held in the core, so their moment and levels are left out. Its PAW file is pslibrary's, regenerated with an added f projector that was set by agreement with VASP."], "values": {"mean_surface_energy_J_per_m2": 1.8, "work_function_eV": [4.6, 3.47], "mean_tensile_surface_stress_averaged_over_directions_N_per_m": 1.2, "outer_atoms_move_out_from_slab_middle_A": [{"Al": -0.1}, {"Ni": -0.25}]}, "structure": {"cell": {"a": 8.892, "c": 4.037}, "sites": [["Tm", "1a", 0, 0, 0], ["Tm", "2d", "1/3", "2/3", 0.5], ["Ni", "6l", 0.1807, 0.3614, 0], ["Al", "3f", 0.5, 0, 0], ["Al", "6k", 0.2981, 0, 0.5]], "relaxed_in": "r²SCAN", "starting_structure": "a calculated one from the Materials Project", "slab": {"atoms": 36, "thickness_A": 15.4, "surface_cell": {"a": 4.04, "b": 8.89, "gamma": 90.0}}}, "ground_state": {"method": "r²SCAN", "program": "our DFT code", "energy_above_hull_meV_per_atom": 0, "magnetic_order_without_4f_moments": "none"}, "notes_on_the_results": {"notes": ["Another cut of this face gives 1.82 J/m²."]}, "run_times": {"this_property": ["The learned potential PET-OMat, first guess at the structure, which DFT may not use (18 atoms): 8 s on 4 vCPUs (AMD EPYC).", "The learned potential PET-OMat, screening and relaxations of candidate slabs, 4 runs (at most 112 atoms): from 37 s (1 face) to 4.4 min (9 faces) on 16 vCPUs, summing to 8.2 min.", "Our DFT code, r²SCAN relaxation in a fixed cell, 5 runs (cell with vacuum): from 33 s (54 atoms, 25 k-points, 4 steps) to 3.3 min (108 atoms, 15 k-points, 6 steps) on 16 vCPUs (AMD EPYC), summing to 7.1 min.", "Our DFT code, r²SCAN single point, 10 runs: from 13 s (18 atoms, 833 k-points) to 2.9 min (108 atoms, 28 k-points, cell with vacuum) on 16 vCPUs, summing to 12 min.", "Together these used 7.2 vCPU-hours.", "These runs were for 5 cuts of its faces together."]}}